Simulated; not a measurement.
{"formula": "LaAg6Sn6", "space_group": "Immm", "property": "plasma frequency and Fermi velocity", "method": {"name": "r²SCAN", "program": "The DFT code and BoltzTraP2 26.3.1", "known_error": "In our tests on 28 metals, its plasma frequencies missed the measured ones by 13% in the median and were mostly too high, most of all in the magnets Fe and FeSn, at 1.7 and 2.6 times the measured."}, "notes": ["BoltzTraP2 interpolated the bands from 6141 irreducible k-points. The sums over the Fermi surface are at 300 K, without spin–orbit coupling. The plasma frequency is Drude's, unscreened. All electrons are taken to have one mean free path λ, which isn't calculated. Correlations that make electrons heavier are left out.", "The remaining notes are on the crystal's structure and ground state.", "r²SCAN puts grey tin, the reference for Sn, about 0.1 eV per atom too far below white tin, the metal (against the real difference in Mehl et al., arXiv:2010.07168). So a metal's formation energy can be about 0.1 eV too high for each Sn atom, as our fit to measured intermetallics also finds, with a wide scatter. That changes its energy above the hull only where elemental Sn is a competing phase."], "values": {"plasma_frequency_eV": 4.69, "rms_fermi_velocity_1e5_m_per_s": 7.47, "resistivity_times_mean_free_path_1e-16_ohm_m2": 17.9, "lowest_plasma_frequency_eV": 4.16, "highest_plasma_frequency_eV": 4.98, "resistivity_times_mean_free_path_along_best_axis_1e-16_ohm_m2": 15.3, "resistivity_times_mean_free_path_along_worst_axis_1e-16_ohm_m2": 24.0}, "structure": {"cell": {"a": 6.003, "b": 9.527, "c": 10.198}, "sites": [["La", "2a", 0, 0, 0], ["Ag", "4h", 0, 0.2478, 0.5], ["Ag", "8k", 0.25, 0.25, 0.25], ["Sn", "4g", 0, 0.3473, 0], ["Sn", "4i", 0, 0, 0.3342], ["Sn", "4j", 0.5, 0, 0.1625]], "relaxed_in": "r²SCAN", "starting_structure": "a calculated one from the Alexandria database"}, "ground_state": {"method": "r²SCAN", "program": "dft", "energy_above_hull_meV_per_atom": 74, "magnetic_order": "none"}, "notes_on_the_results": {"notes": ["The plasma frequency is 4.98 eV along a, 4.89 along c and 4.16 along b, with a root mean square of 4.69. On their own k-mesh, these sums have 0.34 states per eV and atom at the Fermi level.", "The resistivity times λ is 15.3 × 10⁻¹⁶ Ω m² along a, 16.5 along c and 24.0 along b, with a harmonic mean of 17.9."]}, "run_times": {"this_property": ["r²SCAN single point with band energies, 18 runs (13 atoms, 160 k-points): from 10 s (bands at 51 k-points) to 62 s (bands at 1,024 k-points) on 16 vCPUs, summing to 11 min.", "BoltzTraP2, band interpolation and Boltzmann transport, 5 runs (13 atoms, 5 bands): from 6 s (51 irreducible k-points) to 28 s (2,178 irreducible k-points) on 4 vCPUs (Intel Xeon), summing to 61 s.", "BoltzTraP2, band interpolation and Boltzmann transport (13 atoms, 5 bands, 6,141 irreducible k-points): 1.9 min on 32 vCPUs (Intel Xeon).", "Together these used 4.0 vCPU-hours."]}}